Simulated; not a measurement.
{"formula": "Y2ZrSe5", "space_group": "Cmcm", "property": "effective masses", "method": {"name": "r²SCAN+rVV10 without spin–orbit coupling or phonons, as the bare bands' conductivity masses, averaged over each edge's carriers at 300 K", "program": "The DFT code and BoltzTraP2 26.3.1", "known_error": "In our tests against HSE06 with spin–orbit coupling, r²SCAN's mean masses were 8% off for the electrons of 12 semiconductors and 13% off for the holes of nine, which were mostly too light."}, "notes": ["A carrier's mass is the harmonic mean over directions.", "The distance to the next band is the least at one k-point, among the states within 0.1 eV of the edge.", "Coordinates of k are in the reciprocal axes of the conventional cell.", "The remaining notes are on the crystal's structure and ground state.", "The gap in r²SCAN+rVV10 is typically 20 to 30% too narrow, by our tests."], "caution": "The crystal's structure or ground state is in some doubt; see the notes after the results.", "structure": {"cell": {"a": 5.485, "b": 13.368, "c": 13.211}, "sites": [["Y", "8f", 0, 0.1491, 0.0601], ["Zr", "4c", 0, 0.8039, 0.25], ["Se", "4c", 0, 0.2636, 0.25], ["Se", "8f", 0, 0.0488, 0.6238], ["Se", "8f", 0, 0.3183, 0.5809]], "relaxed_in": "r²SCAN+rVV10", "starting_structure": "a calculated one from the Alexandria database"}, "values": {"electron_mass_mₑ": 1.1, "electron_masses_by_direction_mₑ": {"along a": 0.62, "along b": 1.6, "along c": 2.1}, "electron_density_of_states_mass_mₑ": 1.6, "effective_density_of_conduction_states_at_300_K_per_cm3": 5.3e+19, "conduction_bottom_at": "near k = (0.15, 1, 0.08)", "distance_to_the_next_conduction_band_eV": 0.0, "hole_mass_mₑ": 0.54, "hole_masses_by_direction_mₑ": {"along c": 0.23, "along b": 1.1, "along a": 3.7}, "hole_density_of_states_mass_mₑ": 0.96, "effective_density_of_valence_states_at_300_K_per_cm3": 2.3e+19, "valence_top_at": "Γ", "distance_to_the_next_valence_band_eV": 0.68}, "ground_state": {"method": "r²SCAN+rVV10", "program": "dft", "energy_above_hull_meV_per_atom": 119, "magnetic_order": "none"}, "notes_on_the_results": {"notes": ["The remaining notes are on the crystal's structure and ground state.", "Another structure of this formula, one built by analogy with a form of Sm₂ZrSe₅, in space group Pnma, lies 109 meV per atom below the crystal."]}, "run_times": {"this_property": ["r²SCAN+rVV10 single point with band energies, 6 runs (16 atoms, 24 k-points): from 9 s (bands at 30 k-points) to 2.5 min (bands at 320 k-points) on 16 vCPUs, summing to 6.4 min.", "r²SCAN+rVV10 single point with band energies (16 atoms, 24 k-points, bands at 1 k-point): 19 s on 4 vCPUs (Intel Xeon).", "BoltzTraP2, band interpolation and Boltzmann transport (16 atoms, 6 bands, 655 irreducible k-points): 12 s on 4 vCPUs (AMD EPYC).", "Together these used 1.7 vCPU-hours."]}}